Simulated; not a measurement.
{"material": "a (110) superlattice of rutile TiO₂ and GeO₂, with 1 and 1 planes of cations in turn, stress-free", "wanted": "its permittivity, soft modes and gap, as a capacitor's dielectric", "series": ["a (110) superlattice of rutile TiO₂ and another oxide, with 1 and 1 planes of cations in turn, stress-free: that oxide changes", "a (hkl) superlattice of rutile TiO₂ and GeO₂, with 1 and 1 planes of cations in turn, stress-free: the layers' plane changes", "a (110) superlattice of rutile TiO₂ and GeO₂, stress-free: the number of planes of each changes"], "method": "Plane-wave PAW DFT in VASP 6.6.1 (a patched build, r10), at 0 K and without spin, in a neutral periodic cell, Ti₄Ge₄O₁₆. It has a cutoff of 600 eV, mostly the GW potentials, a correction for Pulay stress, and 12 k-points, moved a quarter of a step off Γ. The learned potential PET-MAD searched for distortions from 34 shaken starts, and PBEsol relaxed its lowest minimum. Each functional relaxed the atoms and the lattice itself, and went on downhill wherever a vibration at Γ was unstable, alone or with a strain, whose stiffness was taken from the learned potential. So only distortions with this cell's period were tried. Force constants are by central differences: along all 69 directions in PBEsol, and along the soft and polar ones (11 in r²SCAN+rVV10 and 11 in the LDA) in the others, with PBEsol's between the rest. Optical permittivities and Born charges are by perturbation theory, which VASP doesn't have for meta-GGAs. So each permittivity that is labelled r²SCAN+rVV10 has that functional's structure and forces, but PBEsol's optical part and Born charges on that structure. For fields of 1 MV/cm, the atoms are relaxed at fixed strain under the field's forces on their zero-field Born charges, with the symmetry that the field leaves. Gaps are on a finer mesh through Γ. A hybrid's is for the r²SCAN+rVV10 structure, as PBEsol's gap there plus the hybrid's change from it on a coarse mesh. The dielectric-dependent hybrid is PBE0 with its share of exact exchange set to 1 over PBEsol's mean optical permittivity there. In r²SCAN+rVV10 the force on an atom of Ge has a numerical ripple as it crosses the real-space grid. That was measured by sliding the whole crystal rigidly, at one k-point, and taken off the force constants, though some of it remains in the structure and in the values in a field. ", "definitions": "Permittivities are relative and at fixed strain, for one domain with classical ions at 0 K, and have no part from moving walls, hopping defects or carriers. a, b and c are the conventional axes of the ideal rutile structure, as this cell deforms them. Where it shears them, values along a, b and c are along the three perpendicular directions that lie nearest to them. A mean is a third of the trace. A numerical range is for every force constant being 0.1 eV/Å² stiffer or softer, and a permittivity is given as over a value where a direction that carries a dipole is too flat to resolve. The permittivity between two fields is the change in electric displacement over the change in field, each applied to the relaxed cell. An axis's soft mode is the lowest transverse vibration that gives at least a tenth of the ions' permittivity along it, or else the one that gives most. Where several give about a tenth, a slight change in the forces can change which that is. A negative frequency is an imaginary one. A polar distortion is one that allows a polarisation which the ions on their ideal sites wouldn't, and may be only a dopant's off-centring. Shifts are from the nearest ideal sites, less the anions' mean shift. Their polarisation has no part from the electrons, and includes that of the atoms that move around a dopant or vacancy, which isn't ferroelectricity. Space groups hold within 0.012 Å, and coordinations are Hoppe's effective ones. A cell's framework is the bonds of the cations on Ti's sites, up to 1.3 times each one's mean length. The cell counts as its phase while it keeps most of the ideal framework's bonds, gains few others, and keeps roughly its shape, so it may be tilted, distorted, or rebuilt around a dopant.", "known_errors": ["Against measurements, where the first method is judged by marks that were set beforehand. In these checks alone, a cell with any polar distortion counts as having a 1/ε of 0, since none of the measured crystals is ferroelectric.", "1/ε of rutile, anatase, SnO₂ and GeO₂ at room temperature, in r²SCAN+rVV10, PBEsol and the LDA: 7 values are off by a mean 27%, 31% and 21%, or with signs −23%, −31% and −19% (mark 20%). That misses.", "1/ε of rutile, titanates and BaZrO₃ under 50 K, in r²SCAN+rVV10, PBEsol and the LDA: 6 values are off by a mean 32%, 49% and 31%, or with signs −27%, −49% and −2.7% (mark 20%). That misses.", "1/ε between undoped oxides or their axes, in r²SCAN+rVV10, PBEsol and the LDA: 20 changes are off by 23%, 24% and 26% of their mean size (mark 50%); the sign is right in 20, 20 and 20 of 20 (mark 80%). That passes. Scored again afterwards, with each polar cell's own permittivity: 20 changes are off by 24%, 26% and 26% of their mean size; the sign is right in 20, 19 and 20 of 20.", "SrTiO₃'s permittivity between ±1 MV/cm at room temperature, from a fit that is probably extrapolated, and which of two directions in rutile a field lowers more, in r²SCAN+rVV10, PBEsol and the LDA: 1 value is off by 39%, 54% and 17%, or with signs 39%, 54% and 17% (mark 30%); the sign is right in 1, 1 and 1 of 1 (mark 100%). That misses.", "Undoped oxides' soft modes at room temperature, in r²SCAN+rVV10, PBEsol and the LDA: 11 values are off by a mean 17%, 27% and 15%, or with signs −14%, −27% and −9% (mark 15%). That misses.", "Undoped oxides' lattice constants at room temperature, in r²SCAN+rVV10, PBEsol and the LDA: 12 values are off by a mean 0.2%, 0.3% and 1.2%, or with signs −0.2%, −0.3% and −1.2% (mark 0.5%). That passes.", "Undoped oxides' optical permittivity, which for the first method is PBEsol's on its structure, in r²SCAN+rVV10, PBEsol and the LDA: 7 values are off by a mean 15%, 16% and 15%, or with signs 15%, 16% and 15% (mark 10%). That misses.", "Undoped oxides' gaps, mostly optical ones, in HSE06, the dielectric-dependent hybrid, r²SCAN+rVV10, PBEsol and the LDA: 18 values are off by a mean 8%, 6%, 29%, 42% and 40%, or with signs −2.6%, 3.0%, −29%, −42% and −40% (mark 10%); 11 changes are off by 38%, 20%, 38%, 48% and 43% of their mean size (mark 50%); the sign is right in 10, 11, 10, 9 and 10 of 11 (mark 80%). That passes.", "No superlattice has a check against measurements.", "Undoped rutile TiO₂ is much too soft here. Its permittivity in r²SCAN+rVV10 is about 270 along a and 440 along c, against a measured 90 and 167 at room temperature, and 115 and 251 at 4 K (Samara and Peercy). So it probably turns polar too readily with strain or dopants. In PBEsol even the stress-free crystal distorts, by its vibration at (½, ½, ¼), which the real one doesn't.", "A ferroelectric cell's permittivity is that of one frozen domain. So a dopant or strain that makes it more polar can lower it here, and yet raise it at room temperature, by bringing the Curie point nearer. No such permittivity has a check against measurements.", "A finer k-mesh moved a soft mode's force constant by up to 0.1 eV/Å² in rutile, anatase and SrTiO₃, which is about 3% of a permittivity of 100, and 30% of one of 1,000. Equivalent axes can differ by as much. Four cases were repeated whole on finer meshes, which moved their gaps by under 1%.", "In the first 63 repeats in Quantum ESPRESSO, with other potentials, PBEsol's 1/ε differed by a median 3%. Soft crystals differed more: KTaO₃'s permittivity was about 330 here and 2,500 there, and BaO's 109 and 75.", "The learned potential slightly favours polar forms. Of the first 135 cells that were searched again from another seed, two ended lower, by 1 and 4 meV per formula unit. "], "doubts": ["Some of these results are doubtful; see the notes after them."], "static_permittivity_normal_to_the_layers": {"PBEsol": 30.7}, "principal_static_permittivities": {"PBEsol": [30.7, 54.1, 113]}, "optical_permittivity_along_a_b_c": {"PBEsol": [5.69, 5.69, 6.72]}, "normal to the layers": {"static_permittivity's_numerical_range": {"PBEsol": [30.3, 31.0]}, "permittivity_between_fields_of_±1_MV_per_cm": {"PBEsol": 30.6}, "polarisation_gained_in_each_field_uC_per_cm2": {"PBEsol": [2.62, 2.62]}, "energy_stored_in_each_field_J_per_cm3": {"PBEsol": [1.3, 1.3]}}, "its_share_of_the_ions'_permittivity": {"PBEsol": [0.16, 0.16, 0.53]}, "the_cell's_lowest_and_highest_optical_vibration_per_cm": {"PBEsol": [87, 819]}, "gap_eV": {"PBEsol": 1.45, "HSE06": 3.15, "dielectric-dependent hybrid": 3.04}, "dielectric-dependent_hybrid's_share_of_exact_exchange": 0.165, "space_group": {"r²SCAN+rVV10": "Pmmm", "PBEsol": "Pmm2, with a polar distortion", "LDA": "Pmmm"}, "a_b_c_A": {"PBEsol": [4.529, 4.529, 2.901]}, "angles_deg": {"PBEsol": [90.0, 90.0, 89.9]}, "volume_per_formula_unit_A3": {"PBEsol": 29.75}, "polarisation_of_the_ions'_shifts_by_formal_charges_uC_per_cm2": {"PBEsol": 3.9}, "saddles_that_it_left": {"PBEsol": ["Pmmm, with a vibration of 61i per cm, for a gain of 0.13 meV per formula unit"]}, "changes": {"from": "rutile TiO₂, stress-free", "the gap, in eV": {"PBEsol": -0.42, "HSE06": -0.25, "dielectric-dependent hybrid": 0.04, "methods_agree_on_the_sign": "no"}}, "notes_on_the_results": {"doubts": ["The cell has a polar distortion in PBEsol but not in r²SCAN+rVV10 and the LDA, so their static permittivities lie on opposite sides of a polar instability.", "In PBEsol the cell is polar, so its permittivity may be a frozen ferroelectric's, and far from that at room temperature."]}, "run_times": ["a search with the learned potential PET-MAD, 3 runs (24 atoms): 45 to 73 s each on 16 vCPUs (AMD EPYC).", "PBEsol relaxation in VASP, 9 runs (24 atoms): 98 to 599 s each on 16 vCPUs (AMD EPYC, Intel Xeon).", "PBEsol forces on displaced atoms in VASP, 13 runs (24 atoms): 512 to 1,302 s each on 16 vCPUs (AMD EPYC, Intel Xeon).", "r²SCAN+rVV10 relaxation in VASP, 5 runs (24 atoms): 936 to 1,695 s each on 16 vCPUs (AMD EPYC, Intel Xeon).", "PBEsol permittivity and Born charges by perturbation theory in VASP, 4 runs (24 atoms): 827 to 1,226 s each on 16 vCPUs (AMD EPYC).", "r²SCAN+rVV10 forces on displaced atoms in VASP, 7 runs (24 atoms): 666 to 1,146 s each on 16 vCPUs (AMD EPYC, Intel Xeon).", "r²SCAN+rVV10 forces on a crystal that slides across the grid in VASP, 4 runs (24 atoms): 154 to 571 s each on 16 vCPUs (AMD EPYC, Intel Xeon).", "r²SCAN+rVV10 relaxation under constant forces in VASP (24 atoms): 487 s on 16 vCPUs (AMD EPYC).", "r²SCAN+rVV10 levels on a fine mesh in VASP (24 atoms): 357 s on 16 vCPUs (AMD EPYC).", "PBEsol relaxation under constant forces in VASP (24 atoms): 179 s on 16 vCPUs (AMD EPYC).", "PBEsol levels on a fine mesh in VASP, 4 runs (24 atoms): 126 to 295 s each on 16 vCPUs (AMD EPYC, Intel Xeon).", "LDA relaxation in VASP, 3 runs (24 atoms): 311 to 877 s each on 16 vCPUs (AMD EPYC).", "LDA forces on displaced atoms in VASP, 4 runs (24 atoms): 179 to 431 s each on 16 vCPUs (AMD EPYC, Intel Xeon).", "LDA permittivity and Born charges by perturbation theory in VASP (24 atoms): 1,129 s on 16 vCPUs (AMD EPYC).", "LDA relaxation under constant forces in VASP (24 atoms): 290 s on 16 vCPUs (AMD EPYC).", "LDA levels on a fine mesh in VASP (24 atoms): 250 s on 16 vCPUs (AMD EPYC).", "HSE06 single point in VASP, 3 runs (24 atoms): 557 to 712 s each on 32 vCPUs (AMD EPYC, Intel Xeon).", "dielectric-dependent hybrid single point in VASP (24 atoms): 576 s on 32 vCPUs (AMD EPYC)."]}